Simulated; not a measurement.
{"formula": "SiP2O7", "space_group": "P2_1/c", "property": "band gap under pressure", "method": {"name": "r²SCAN, from cells of slightly less and more volume with the shape and atoms relaxed, at 0 K", "program": "dft", "known_error": "In our tests of r²SCAN on nine mostly stiff crystals without moments, the gap's dE/d ln V was on average 1.0 eV from the measured one and its dE/dP 7 meV per GPa, though a soft crystal's error per GPa can be many times that."}, "notes": ["The remaining notes are on the crystal's structure and ground state.", "The gap in r²SCAN is typically 20 to 30% too narrow, by our tests."], "caution": "Some of these results are doubtful; see the notes after them.", "structure": {"cell": {"a": 4.743, "b": 6.336, "c": 14.761, "beta": 90.08}, "sites": [["Si", "4e", 0.2501, 0.0827, 0.1352], ["P", "4e", 0.2544, 0.1912, 0.9274], ["P", "4e", 0.2616, 0.6057, 0.8316], ["O", "4e", 0.048, 0.7415, 0.3685], ["O", "4e", 0.0506, 0.634, 0.5913], ["O", "4e", 0.1631, 0.0071, 0.2472], ["O", "4e", 0.2879, 0.0634, 0.4107], ["O", "4e", 0.339, 0.1678, 0.0253], ["O", "4e", 0.4509, 0.2049, 0.6796], ["O", "4e", 0.4552, 0.0821, 0.863]], "relaxed_in": "r²SCAN", "starting_structure": "a measured one from the Crystallography Open Database"}, "values": {"gap_slope_with_pressure_meV_per_GPa": 75.5, "gap_slope_with_log_volume_eV": -6.38, "least_direct_gap_slope_with_log_volume_eV": null, "hydrostatic_bulk_modulus_GPa": 84.4}, "ground_state": {"method": "r²SCAN", "program": "dft", "energy_above_hull_meV_per_atom": 0, "band_gap_eV": 7.01, "magnetic_order": "none"}, "notes_on_the_results": {"notes": ["With 2% less and more volume (steps of 0.02 in ln V), and the shape and atoms relaxed, the pressure changes by +1.76 and −1.61 GPa, which is a bulk modulus of 84.4 GPa. Each 1% of volume changes a by 0.39%, b by 0.22% and c by 0.39%, and the angles too.", "The r²SCAN gap changes by +125 meV when squeezed and by −130 meV when stretched, so dE/d ln V is −6.38 eV and dE/dP is 75.5 meV per GPa.", "The least direct gap changes by +114 meV when squeezed and by −127 meV when stretched. Those make no single slope. The squeezed side alone gives a dE/d ln V of −5.70 eV and the stretched side −6.33, and neither counts as a result."]}, "run_times": {"this_property": ["r²SCAN relaxation in a fixed cell, 7 runs (40 atoms, 84 k-points): from 19 s (1 step) to 55 s (6 steps) on 16 vCPUs (AMD EPYC), summing to 4.2 min.", "r²SCAN single point with band energies, 3 runs (40 atoms, 24 k-points): from 13 s to 17 s (both of those: bands at 29 k-points) on 16 vCPUs (AMD EPYC), summing to 46 s.", "Together these used 79 vCPU-minutes."]}}